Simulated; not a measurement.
{"formula": "Sn2SbO6", "space_group": "P4_2/mnm", "property": "Mössbauer parameters", "of": {"nucleus": "121Sb"}, "method": {"name": "r²SCAN", "program": "dft", "known_error": "In our tests its isomer shifts missed 16 measured ones by 0.5 mm/s on average, and its quadrupole couplings missed 83 measured ones of various elements, three of them Sb's, by 10% in the median."}, "notes": ["The parameters are for atoms at rest. Velocities are for the γ ray of 37.13 keV. The coupling is eQVzz, for the ground level's tabulated quadrupole moment Q of −543 mb (Stone, IAEA, INDC(NDS)-0833, 2021).", "The isomer shift is against InSb, from the density at the nucleus by a straight line that is fitted to the measured shifts of 16 sites. In our tests that line put InSb itself at +0.47 mm/s, and not at zero. How well it ranks similar crystals hasn't been tested.", "Spin–orbit coupling is left out, which can move the gradients at and beside Sn and Sb. In our tests it moved some heavy elements' by next to nothing, and Bi's in Bi₂Se₃ by over half."], "caution": "The crystal's structure or ground state is in some doubt; see the notes after the results.", "values": {"sites": {"Sb": {"isomer_shift_mm_per_s": -0.65, "quadrupole_coupling_mm_per_s": -2.0, "Vzz_1e21_V_per_m2": 4.56, "asymmetry": 0.58, "Vzz_axis": "at right angles to c"}}}, "structure": {"cell": {"a": 4.816, "c": 9.77}, "sites": [["Sn", "4e", 0, 0, 0.3334], ["Sb", "2a", 0, 0, 0], ["O", "4f", 0.3066, 0.3066, 0], ["O", "8j", 0.306, 0.306, 0.3323]], "relaxed_in": "r²SCAN", "starting_structure": "a calculated one from the Alexandria database"}, "ground_state": {"method": "r²SCAN", "program": "dft", "energy_above_hull_meV_per_atom": 108, "magnetic_order": "none"}, "notes_on_the_results": {"notes": ["By Löwdin's projections, Sb's valence shell holds 1.36 s and 1.69 p electrons, of which the p orbital along the axis of Vzz holds 0.55 electrons, and the two across it 0.57 each on average. These counts move charge from anions to cations, so they compare only between sites with like neighbours, and to about 0.03 electron. In our tests an imbalance of under 0.2 electron followed the gradient poorly. In a few test crystals an s electron was worth about −19 mm/s of shift, and a p electron +1.", "The remaining notes are on the crystal's structure and ground state.", "By the formula's charges, its Sb has a partly filled s shell, so in the real crystal those ions may split into two valences and open a gap. In our tests BaBiO₃, SrBiO₃ and BiO₂ were metals with one Bi site, but had gaps in lower forms with two."]}, "run_times": {"this_property": ["r²SCAN single point with electric field gradients (18 atoms, 800 k-points): 16 s on 16 vCPUs (Intel Xeon).", "r²SCAN single point with electric field gradients (18 atoms, 384 k-points): 22 s on 4 vCPUs (AMD EPYC).", "r²SCAN single point (18 atoms, 384 k-points): 30 s on 4 vCPUs (AMD EPYC).", "Together these used 7.7 vCPU-minutes."]}}